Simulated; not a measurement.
{"formula": "Ce2SbON", "space_group": "I-4m2", "property": "relaxed structure and formation energy", "method": {"name": "r²SCAN", "program": "our DFT code", "known_error": "On compounds other than oxides and halides in our tests, it missed measured formation enthalpies by 0.06 eV per atom and volumes by 1.6% on average. Its competing phases and elements may have used any of our builds. Put on one zero, their energies agreed within 0.13 meV per atom in nine of ten, but about one magnetic run in fifty ended in another state."}, "notes": ["A learned potential took the relaxation's first steps, and DFT finished it. No distortion of lower symmetry was looked for, except any that an order of spins or orbitals brings, so the crystal may be unstable against one.", "The values with spin–orbit coupling rest on a further run, with no atom moved. All the others leave it out. In our tests on six compounds, our DFT code and VASP differed by 0.01 eV per atom on average in the coupling's effect on the formation energy.", "The hull is built from a list of measured and predicted phases of these elements, in the same method. Most of those were relaxed by a learned potential and then loosely by DFT, which in a few left the potential's cell as it was.", "The formation energy is relative to fcc Ce, rhombohedral Sb, O₂ molecules and N₂ molecules.", "Its two gaps alone don't show whether spin–orbit coupling has inverted the bands.", "With spin–orbit coupling a gap in r²SCAN is usually too narrow, unless the bands are inverted, so it needn't be nearer the real one than the gap without."], "caution": "Some of these results are doubtful; see the notes after them.", "structure": {"cell": {"a": 3.972, "c": 12.738}, "sites": [["Ce", "4e", 0, 0, 0.3406], ["Sb", "2a", 0, 0, 0], ["O", "2c", 0, 0.5, 0.25], ["N", "2d", 0, 0.5, 0.75]], "relaxed_in": "r²SCAN", "before_relaxation": {"source": "a guess, made by putting other elements into another crystal's structure, and relaxing or resizing it with learned potentials", "space_group": "I-4m2", "cell": {"a": 3.979, "c": 12.884}, "sites": [["Ce", "4e", 0, 0, 0.3394], ["Sb", "2a", 0, 0, 0], ["O", "2c", 0, 0.5, 0.25], ["N", "2d", 0, 0.5, 0.75]]}}, "values": {"formation_energy_eV_per_atom": -2.226, "energy_above_hull_meV_per_atom": 6, "cohesive_energy_eV_per_atom": 5.85, "band_gap_eV": 0.18, "gap_is_direct": true, "least_direct_gap_eV": 0.18, "density_g_per_cm3": 7.14, "volume_Å3_per_atom": 20.1, "magnetic_order": "none", "formation_energy_with_spin_orbit_eV_per_atom": -2.237, "band_gap_with_spin_orbit_eV": 0.06, "least_direct_gap_with_spin_orbit_eV": 0.06, "dimensions_of_bonding": 3, "is_polar": false, "nearest_neighbours_Å": {"Ce–N": 2.3, "Ce–O": 2.3, "Ce–Sb": 3.47}, "neighbours": {"Ce": "2 O at 2.30 Å, 2 N at 2.30 Å, 4 Sb at 3.47 Å and 9 Ce (4 at 3.64, 4 at 3.97 and 1 at 4.06 Å)", "Sb": "8 Ce at 3.47 Å", "O": "4 Ce at 2.30 Å", "N": "4 Ce at 2.30 Å"}, "shortest_distances_of_other_pairs_Å": {"Sb–Sb": 3.97}, "lowest_mixture_of_other_formulas": [{"formula": "Ce2SbN2", "space_group": "I4/mmm", "share_of_atoms": 0.5, "formation_energy_eV_per_atom": -1.498, "structure_is_by_analogy": true}, {"formula": "Ce2SbO2", "space_group": "I4/mmm", "share_of_atoms": 0.5, "formation_energy_eV_per_atom": -2.926, "structure_is_from": "the Materials Project"}], "energy_above_that_mixture_meV_per_atom": -14}, "notes_on_the_results": {"notes": ["With a gap as narrow as this crystal's, r²SCAN can put the wrong valley lowest, as it does in Ge.", "Through its 2 O and 2 N, Ce shares edges with 4 Ce, and corners with 4 Ce (Ce–N/O–Ce 120°). That count leaves out Sb.", "The crystal lies 6 meV per atom above another structure of this formula, one from our own calculations in space group Cmme. That structure has a formation energy of −2.232 eV per atom and 20.1 Å³ per atom, and is listed with 10 atoms in its primitive cell. On its own mesh of k-points, that structure's gap is 0.2 eV in r²SCAN (a full calculation, which looks between those k-points, may find it up to 1 eV narrower, or closed).", "The relaxed crystal is itself among the listed phases, one built by analogy with a form of Ce₂BiON.", "No moments survive from a start with parallel spins.", "The band gap is direct, at Γ.", "In r²SCAN, a gap as narrow as this crystal's is often half the real one, or less."]}, "run_times": {"relaxation_and_ground_state": ["The learned potential PET-MAD, first guess at the structure, which DFT may not use (5 atoms): 10 s on 4 vCPUs (Intel Xeon).", "Our DFT code, r²SCAN single point, 6 runs (5 atoms): from 4 s (147 k-points, light settings) to 11 s (400 k-points) on 4 vCPUs (AMD EPYC), summing to 53 s.", "Our DFT code, r²SCAN relaxation (5 atoms, 200 k-points, 6 steps): 12 s on 4 vCPUs (AMD EPYC).", "Our DFT code, r²SCAN single point with band energies, 2 runs (5 atoms, 243 k-points): 5 s (bands at 3 k-points) and 12 s (bands at 127 k-points) on 4 vCPUs (AMD EPYC).", "Our DFT code, r²SCAN+SOC single point with band energies (5 atoms, 147 k-points, bands at 8 k-points): 9 s on 4 vCPUs (AMD EPYC).", "Our DFT code, r²SCAN+SOC single point with band energies (5 atoms, 147 k-points, with a search for the band edges over many further k-points): 10 s on 16 vCPUs (AMD EPYC).", "Together these used 9.4 vCPU-minutes."]}}